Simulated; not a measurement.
{"formula": "BaBiBSe4", "space_group": "C2/m", "property": "relaxed structure and formation energy", "method": {"name": "r²SCAN+rVV10", "program": "dft", "known_error": "On compounds with a large volume per atom in our tests, it missed measured formation enthalpies by 0.06 eV per atom and volumes by 1.7% on average. Its competing phases and elements may have used any of our builds. Put on one zero, their energies agreed within 0.13 meV per atom in nine of ten, but about one magnetic run in fifty ended in another state."}, "notes": ["A learned potential took the relaxation's first steps, and DFT finished it. No distortion of lower symmetry was looked for, except any that an order of spins or orbitals brings, so the crystal may be unstable against one.", "The values with spin–orbit coupling rest on a further run, with no atom moved. All the others leave it out. In our tests on four compounds of Pb, formation energies lay 0.12 eV per atom below measured enthalpies on average without the coupling, and 0.03 below with it.", "The hull is built from a list of measured and predicted phases of these elements, in the same method. Most of those were relaxed by a learned potential and then loosely by DFT, which in a few left the potential's cell as it was.", "Without spin–orbit coupling, which lowers free atoms of Tl, Pb, Bi and Po, the cohesive energy is too high.", "A label such as Se1 counts that element's sites, in the structure's order.", "Our list of phases has no other structure of this formula, so none was compared.", "Without spin–orbit coupling, the gap in r²SCAN+rVV10 of a compound of Pb, Bi or Po can be far wider than the real one, as it is in PbTe and Bi₂Te₃.", "With spin–orbit coupling a gap in r²SCAN+rVV10 is usually too narrow, so it needn't be nearer the real one than the gap without."], "values": {"formation_energy_eV_per_atom": -0.925, "energy_above_hull_meV_per_atom": 29, "cohesive_energy_eV_per_atom": 4.05, "band_gap_eV": 1.58, "gap_is_direct": false, "least_direct_gap_eV": 1.82, "density_g_per_cm3": 5.7, "volume_Å3_per_atom": 27.99, "magnetic_order": "none", "formation_energy_with_spin_orbit_eV_per_atom": -0.892, "band_gap_with_spin_orbit_eV": 1.3, "least_direct_gap_with_spin_orbit_eV": 1.56, "dimensions_of_bonding": 3, "is_polar": false, "nearest_neighbours_Å": {"B–Se": 1.92, "Bi–Se": 2.66, "Ba–Se": 3.31}, "neighbours": {"Ba": "9 Se at 3.31 to 3.59 Å", "Bi": "5 Se (1 at 2.66, 2 at 2.84 and 2 at 3.33 Å) [3 more Se at 3.71 to 3.75 Å]", "B": "3 Se (1 at 1.92 and 2 at 1.93 Å)", "Se1": "1 B at 1.92 Å, 2 Ba at 3.31 and 3.32 Å and 2 Bi at 3.33 Å", "Se2": "1 Bi at 2.66 Å and 3 Ba (1 at 3.39 and 2 at 3.44 Å)", "Se3": "1 B at 1.93 Å, 1 Bi at 2.84 Å (B–Se–Bi 95°) and 2 Ba at 3.43 and 3.59 Å"}, "shortest_distances_of_other_pairs_Å": {"Bi–B": 3.56}, "lowest_mixture_of_other_formulas": [{"formula": "BaB2Se4", "space_group": "Cc", "share_of_atoms": 0.5, "formation_energy_eV_per_atom": -0.868, "structure_is_by_analogy": true}, {"formula": "BaBi2Se4", "space_group": "P-6", "share_of_atoms": 0.5, "formation_energy_eV_per_atom": -1.04, "structure_is_by_analogy": true}], "energy_above_that_mixture_meV_per_atom": 29}, "structure": {"cell": {"a": 15.423, "b": 6.567, "c": 7.9, "beta": 101.59}, "sites": [["Ba", "4i", 0.1836, 0, 0.1859], ["Bi", "4i", 0.456, 0, 0.2437], ["B", "4i", 0.1038, 0, 0.6499], ["Se", "4i", 0.032, 0, 0.8217], ["Se", "4i", 0.3419, 0, 0.9434], ["Se", "8j", 0.1399, 0.2546, 0.5622]], "relaxed_in": "r²SCAN+rVV10", "before_relaxation": {"source": "a calculated one, made by putting other elements into a structure from the Materials Project or the Crystallography Open Database and relaxing it with the learned potential PET-OMat", "space_group": "C2/m", "cell": {"a": 15.813, "b": 6.656, "c": 8.085, "beta": 100.79}, "sites": [["Ba", "4i", 0.1827, 0, 0.1759], ["Bi", "4i", 0.453, 0, 0.2429], ["B", "4i", 0.1044, 0, 0.6554], ["Se", "4i", 0.0311, 0, 0.8218], ["Se", "4i", 0.3424, 0, 0.9478], ["Se", "8j", 0.1421, 0.2518, 0.5701]]}}, "notes_on_the_results": {"notes": ["Through its 9 Se, Ba shares a face with 1 Bi, edges with 5 Ba, 2 Bi and 1 B, and corners with 2 Ba, 4 Bi and 4 B. Through its 5 Se, Bi shares a face with 1 Ba, edges with 2 Ba and 2 B, and corners with 4 Ba and 2 Bi (Bi–Se–Bi 160°). Through its 3 Se, B shares edges with 1 Ba and 2 Bi, and corners with 4 Ba.", "The formation energy is relative to bcc Ba, rhombohedral Bi, α-rhombohedral B and trigonal Se.", "No moments survive from a start with parallel spins.", "The band gap is indirect, from the zone-boundary point k = (1, 0, 0) to a point near k = (0.64, 0.49, −0.4). The least direct gap lies at the zone-boundary point k = (1, 0, 0). Here k is in the reciprocal axes of the conventional cell."]}, "run_times": {"relaxation_and_ground_state": ["The learned potential PET-MAD, first guess at the structure, which DFT may not use (14 atoms): 12 s on 4 vCPUs (AMD EPYC).", "r²SCAN+rVV10 single point, 2 runs (14 atoms): 10 s (30 k-points, spin-polarised) and 13 s (96 k-points) on 16 vCPUs (AMD EPYC).", "r²SCAN+rVV10 single point (14 atoms, 18 k-points): 10 s on 4 vCPUs (AMD EPYC).", "r²SCAN+rVV10 relaxation (14 atoms, 30 k-points, 8 steps): 14 s on 16 vCPUs (AMD EPYC).", "r²SCAN+rVV10 single point with band energies, 2 runs (14 atoms, 30 k-points): 10 s (bands at 38 k-points) and 17 s (bands at 79 k-points) on 16 vCPUs (AMD EPYC).", "r²SCAN+rVV10 single point with band energies (14 atoms, 30 k-points, bands at 15 k-points): 21 s on 4 vCPUs (AMD EPYC).", "r²SCAN+rVV10+SOC single point with band energies, 2 runs (14 atoms, 18 k-points): 15 s (bands at 10 k-points) and 22 s (with a search for the band edges over many further k-points) on 16 vCPUs (AMD EPYC).", "Together these used 30 vCPU-minutes."]}}